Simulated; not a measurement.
{"material": "amorphous Sc₀.₆Ti₀.₄O₁.₇ on Ge", "family": "amorphous insulators on silicon, germanium and other cubic channels", "design": {"channel": "Ge", "host": "Sc", "guest": "Ti", "share": 0.4, "nitrogen": 0}, "what": "one cell of amorphous Sc₀.₆Ti₀.₄O₁.₇", "formula": "Sc24Ti16O68", "method": "Quenched from the melt with the learned potential PET-MAD, which also gave the vibrations, and relaxed with its cell in r²SCAN (our DFT code). The gap with vibrations is from one snapshot, so its difference from the gap at rest is noisy. A gap is at Γ. It passes over one filled level for every 20 anions, and up to as many empty ones that are spread over fewer than ten atoms. The optical permittivity is from r²SCAN in VASP.", "check_against_measurements": {"summary": "This method failed its check, against internal photoemission from one group on 12 channels and photoemission from seven groups on silicon. Between channels, a change in the insulator's conduction edge over the channel's valence edge was 0.68 eV off (root mean square), where 0.5 was allowed and predicting no change gives 0.70. A change of insulator was 0.69 eV off for electrons, against 0.64, and 0.87 for holes, against 0.92. Without silica, both were about twice as far off as predicting no change. Against internal photoemission, the conduction edges of insulators other than silica lay 0.5 eV too low on silicon, on average, and 0.5 eV too high on germanium. Barriers for holes were 0.7 eV too high on average, and Al₂O₃'s and HfO₂'s on silicon 0.9 to 2.3 eV too high. Nine of the alloy channels weren't compared, SiGe among them. The channel's gap, which the barrier for electrons subtracts, is unchecked, as are the density, the permittivity and the bonds.", "properties": {}}, "caveats": ["By our own rule, a cell is partly crystallised if its cations' strongest Bragg peak is over half a perfect crystal's. Glassy ones have 0.15 to 0.4 of it, and some lie between.", "The hybrid's gaps of these glasses can miss those of real films by about 2 eV either way. Silica's is 9.9 eV against a measured 8.9 (Afanas'ev and Stesmans, 2000)."], "quench_ps": 14.1, "partly_crystallised": false, "density_g_cm3": 3.502, "optical_permittivity_zz": 4.155, "gap_ev": {"r2scan": 3.738, "hse06": 4.975, "dielectric_dependent_pbe0": 5.654, "dielectric_dependent_pbe0_with_vibrations": 5.38}, "cations": {"Sc": {"anions_around": 5.958, "median_bond_angstrom": 2.118}, "Ti": {"anions_around": 5.25, "median_bond_angstrom": 1.912}}, "largest_force_left_ev_angstrom": 0.042, "structure_from_learned_potential": {"lattice_angstrom": [[11.194, 0.0, 0.0], [0.0, 11.194, 0.0], [0.0, 0.0, 11.194]], "sites_fractional": [["Ti", 0.1267, 0.4836, 0.1127], ["O", 0.1036, 0.4226, 0.7248], ["O", 0.3774, 0.1799, 0.6146], ["Ti", 0.2595, 0.5096, 0.439], ["Sc", 0.192, 0.5153, 0.8689], ["Ti", 0.7055, 0.3283, 0.7633], ["O", 0.1449, 0.2311, 0.5527], ["Sc", 0.3617, 0.6403, 0.6794], ["Sc", 0.3905, 0.5634, 0.1563], ["O", 0.8763, 0.3945, 0.8379], ["Sc", 0.5484, 0.8163, 0.1576], ["O", 0.3339, 0.4754, 0.7661], ["O", 0.3807, 0.5785, 0.3476], ["Sc", 0.1032, 0.0722, 0.23], ["Sc", 0.921, 0.7101, 0.5822], ["Sc", 0.6598, 0.6688, 0.8653], ["Ti", 0.597, 0.8045, 0.603], ["O", 0.187, 0.3728, 0.9805], ["Sc", 0.8729, 0.2675, 0.1951], ["O", 0.5689, 0.5865, 0.2002], ["O", 0.9154, 0.7448, 0.3937], ["O", 0.9198, 0.5383, 0.5223], ["O", 0.4446, 0.1674, 0.1191], ["Ti", 0.5472, 0.9887, 0.3986], ["O", 0.036, 0.5478, 0.9599], ["O", 0.0083, 0.8618, 0.8194], ["Sc", 0.2509, 0.3196, 0.6732], ["O", 0.1344, 0.0018, 0.41], ["O", 0.5857, 0.3487, 0.2474], ["O", 0.5957, 0.4376, 0.4915], ["O", 0.5313, 0.3592, 0.7382], ["O", 0.2718, 0.2154, 0.8237], ["O", 0.6528, 0.7437, 0.0216], ["O", 0.3859, 0.9452, 0.4219], ["Ti", 0.9463, 0.458, 0.7017], ["O", 0.7293, 0.152, 0.2031], ["O", 0.5574, 0.9848, 0.2363], ["O", 0.5839, 0.9621, 0.5707], ["O", 0.7417, 0.9558, 0.3876], ["Sc", 0.6497, 0.0701, 0.7258], ["O", 0.7476, 0.7621, 0.559], ["O", 0.993, 0.1155, 0.8697], ["O", 0.7052, 0.2016, 0.8479], ["Ti", 0.5686, 0.1881, 0.2289], ["Sc", 0.3246, 0.0144, 0.0525], ["O", 0.83, 0.5974, 0.1503], ["O", 0.5714, 0.788, 0.3852], ["Ti", 0.3301, 0.0832, 0.7587], ["O", 0.7322, 0.5914, 0.3685], ["Sc", 0.1703, 0.8617, 0.7235], ["O", 0.0047, 0.7643, 0.0428], ["O", 0.9929, 0.3717, 0.0999], ["Sc", 0.8646, 0.4836, 0.9917], ["O", 0.8364, 0.6678, 0.9212], ["O", 0.4345, 0.4333, 0.0095], ["Ti", 0.6972, 0.4784, 0.2099], ["O", 0.6568, 0.215, 0.6236], ["O", 0.2652, 0.4265, 0.1956], ["O", 0.2396, 0.6094, 0.0514], ["O", 0.7985, 0.9824, 0.7615], ["O", 0.4763, 0.6357, 0.8453], ["O", 0.8225, 0.3647, 0.6337], ["Sc", 0.5564, 0.5904, 0.4073], ["O", 0.9604, 0.1262, 0.1166], ["O", 0.833, 0.9244, 0.0214], ["O", 0.4861, 0.0318, 0.7971], ["O", 0.1724, 0.7697, 0.3342], ["O", 0.3783, 0.7493, 0.2031], ["Sc", 0.5132, 0.2894, 0.5568], ["Sc", 0.3456, 0.7711, 0.3785], ["Sc", 0.8264, 0.9963, 0.1926], ["Ti", 0.1114, 0.2788, 0.4036], ["O", 0.9874, 0.2099, 0.3302], ["O", 0.1633, 0.6877, 0.8118], ["Sc", 0.2716, 0.0872, 0.4879], ["Ti", 0.0568, 0.864, 0.4006], ["O", 0.3479, 0.8097, 0.7074], ["Sc", 0.9329, 0.5695, 0.3268], ["O", 0.2792, 0.9632, 0.877], ["Sc", 0.7712, 0.4331, 0.4794], ["O", 0.0683, 0.5988, 0.212], ["O", 0.5287, 0.1559, 0.395], ["O", 0.8333, 0.4058, 0.3125], ["Sc", 0.0644, 0.2227, 0.9879], ["Ti", 0.7484, 0.8001, 0.3777], ["O", 0.9769, 0.9338, 0.2669], ["Sc", 0.4446, 0.8624, 0.8524], ["O", 0.6083, 0.811, 0.7631], ["O", 0.9402, 0.6203, 0.7369], ["O", 0.5026, 0.668, 0.5697], ["O", 0.7535, 0.3839, 0.0911], ["O", 0.1096, 0.4474, 0.3963], ["O", 0.2025, 0.1578, 0.0803], ["O", 0.2294, 0.1945, 0.3322], ["Ti", 0.8208, 0.7526, 0.0691], ["O", 0.2247, 0.0133, 0.6492], ["O", 0.3366, 0.4009, 0.5255], ["O", 0.4562, 0.8929, 0.0259], ["Sc", 0.1644, 0.7574, 0.1464], ["Ti", 0.0104, 0.7038, 0.8867], ["Sc", 0.3234, 0.2985, 0.0797], ["O", 0.2515, 0.6389, 0.5324], ["O", 0.2036, 0.9328, 0.1473], ["O", 0.6603, 0.4863, 0.8666], ["Ti", 0.9055, 0.9838, 0.8748], ["O", 0.0585, 0.824, 0.5682], ["O", 0.7477, 0.8182, 0.2094], ["Ti", 0.4876, 0.4676, 0.8588]]}, "structure_after_r2scan": {"lattice_angstrom": [[11.066, -0.022, -0.322], [-0.022, 11.219, -0.188], [-0.322, -0.188, 11.213]], "sites_fractional": [["Ti", 0.1264, 0.4764, 0.1078], ["O", 0.1058, 0.425, 0.7217], ["O", 0.3837, 0.1818, 0.6219], ["Ti", 0.261, 0.4997, 0.4328], ["Sc", 0.1945, 0.5209, 0.8736], ["Ti", 0.7114, 0.3299, 0.7594], ["O", 0.1468, 0.2306, 0.5581], ["Sc", 0.3608, 0.6389, 0.674], ["Sc", 0.389, 0.5505, 0.1545], ["O", 0.8791, 0.3913, 0.8347], ["Sc", 0.5447, 0.7995, 0.159], ["O", 0.332, 0.4811, 0.7654], ["O", 0.381, 0.5641, 0.3446], ["Sc", 0.0991, 0.0675, 0.228], ["Sc", 0.9266, 0.7083, 0.5831], ["Sc", 0.6651, 0.6732, 0.8585], ["Ti", 0.6002, 0.8099, 0.5968], ["O", 0.1703, 0.3685, 0.9655], ["Sc", 0.8667, 0.2693, 0.1888], ["O", 0.5679, 0.5964, 0.1915], ["O", 0.9166, 0.7428, 0.3948], ["O", 0.9287, 0.5369, 0.5193], ["O", 0.4442, 0.1701, 0.1141], ["Ti", 0.5463, 0.9927, 0.3928], ["O", 0.0323, 0.5474, 0.9588], ["O", 0.0043, 0.8628, 0.8301], ["Sc", 0.2589, 0.3231, 0.6784], ["O", 0.1247, 0.008, 0.4191], ["O", 0.5864, 0.363, 0.2544], ["O", 0.5998, 0.4458, 0.5013], ["O", 0.5336, 0.3653, 0.7324], ["O", 0.3062, 0.2296, 0.8394], ["O", 0.6518, 0.747, 0.0154], ["O", 0.3871, 0.9462, 0.4236], ["Ti", 0.9472, 0.4596, 0.7025], ["O", 0.72, 0.1561, 0.2061], ["O", 0.5459, 0.9761, 0.2342], ["O", 0.5896, 0.9658, 0.5687], ["O", 0.7422, 0.9584, 0.3888], ["Sc", 0.6506, 0.0741, 0.7257], ["O", 0.7499, 0.7603, 0.5564], ["O", 0.9928, 0.1117, 0.8633], ["O", 0.7092, 0.2084, 0.8481], ["Ti", 0.5641, 0.203, 0.2322], ["Sc", 0.3265, 0.0115, 0.0638], ["O", 0.8326, 0.5979, 0.152], ["O", 0.5734, 0.7867, 0.3785], ["Ti", 0.3425, 0.0885, 0.7679], ["O", 0.7311, 0.5882, 0.3663], ["Sc", 0.1667, 0.8719, 0.7372], ["O", 0.0083, 0.7639, 0.0518], ["O", 0.987, 0.371, 0.098], ["Sc", 0.8563, 0.4845, 0.9874], ["O", 0.8374, 0.6689, 0.9258], ["O", 0.4348, 0.4358, 0.9997], ["Ti", 0.7006, 0.4897, 0.2045], ["O", 0.6584, 0.2168, 0.6241], ["O", 0.2691, 0.4103, 0.1757], ["O", 0.2409, 0.6017, 0.0507], ["O", 0.7911, 0.9765, 0.7713], ["O", 0.4832, 0.6354, 0.8351], ["O", 0.8232, 0.3677, 0.6267], ["Sc", 0.5571, 0.5872, 0.4067], ["O", 0.9512, 0.1243, 0.1107], ["O", 0.8301, 0.9219, 0.0286], ["O", 0.4954, 0.0275, 0.8021], ["O", 0.1758, 0.7795, 0.3433], ["O", 0.3694, 0.7405, 0.2116], ["Sc", 0.5131, 0.2941, 0.5535], ["Sc", 0.3535, 0.7662, 0.3894], ["Sc", 0.8163, 0.9973, 0.2001], ["Ti", 0.1065, 0.2699, 0.4069], ["O", 0.9778, 0.2022, 0.3279], ["O", 0.1569, 0.6903, 0.8205], ["Sc", 0.2729, 0.0841, 0.4955], ["Ti", 0.0552, 0.8663, 0.4064], ["O", 0.3354, 0.8029, 0.7186], ["Sc", 0.9471, 0.5659, 0.3266], ["O", 0.285, 0.9746, 0.8798], ["Sc", 0.7758, 0.4349, 0.4708], ["O", 0.0827, 0.5936, 0.2164], ["O", 0.5289, 0.1615, 0.3922], ["O", 0.8409, 0.4102, 0.3063], ["Sc", 0.0519, 0.2222, 0.99], ["Ti", 0.7486, 0.8014, 0.3778], ["O", 0.9718, 0.9321, 0.2661], ["Sc", 0.4486, 0.8609, 0.8556], ["O", 0.6047, 0.8096, 0.7561], ["O", 0.9297, 0.6217, 0.7378], ["O", 0.4841, 0.6876, 0.5506], ["O", 0.746, 0.3869, 0.0869], ["O", 0.1086, 0.436, 0.3858], ["O", 0.1986, 0.155, 0.074], ["O", 0.2244, 0.1876, 0.3374], ["Ti", 0.8249, 0.7575, 0.0728], ["O", 0.2323, 0.0154, 0.6563], ["O", 0.3392, 0.3978, 0.5291], ["O", 0.4416, 0.8738, 0.0296], ["Sc", 0.1751, 0.7542, 0.1571], ["Ti", 0.0088, 0.7045, 0.8935], ["Sc", 0.3219, 0.2898, 0.0367], ["O", 0.2454, 0.6292, 0.525], ["O", 0.2037, 0.9334, 0.1533], ["O", 0.6695, 0.49, 0.8706], ["Ti", 0.9039, 0.9837, 0.886], ["O", 0.0601, 0.8286, 0.5752], ["O", 0.7451, 0.8171, 0.2106], ["Ti", 0.4939, 0.4703, 0.8557]]}, "run_times": ["r²SCAN and HSE06 on the channel's crystal in our DFT code (8 atoms): 44 s on 16 vCPUs (Intel Xeon).", "melt, quench and vibrations of the glass with PET-MAD, 6 runs (108 atoms): 1,281 to 2,616 s each on 4 vCPUs (AMD EPYC, Intel Xeon).", "r²SCAN relaxation of the glass in our DFT code, 6 runs (108 atoms): 129 to 663 s each on 16 vCPUs (AMD EPYC, Intel Xeon).", "levels of the glass in our DFT code, once with HSE06 and twice with dielectric-dependent PBE0, 6 runs (108 atoms): 391 to 522 s each on 16 vCPUs (AMD EPYC, Intel Xeon).", "melt and quench of the insulator on the channel with PET-MAD, 10 runs (231 atoms): 575 to 1,794 s each on 16 vCPUs (AMD EPYC, Intel Xeon).", "r²SCAN relaxation of the stack in our DFT code, 10 runs (231 atoms): 480 to 847 s each on 16 vCPUs (Intel Xeon)."]}